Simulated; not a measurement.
{"formula": "La3Au2In4", "space_group": "C2/m", "property": "relaxed structure and formation energy", "method": {"name": "r²SCAN", "program": "our DFT code", "known_error": "On alloys and other crystals with few anions or none in our tests, it missed measured formation enthalpies by 0.05 eV per atom and volumes by 1.5% on average. Its competing phases and elements may have used any of our builds. Put on one zero, their energies agreed within 0.13 meV per atom in nine of ten, but about one magnetic run in fifty ended in another state."}, "notes": ["A learned potential took the relaxation's first steps, and DFT finished it. No distortion of lower symmetry was looked for, except any that an order of spins or orbitals brings, so the crystal may be unstable against one.", "The values with spin–orbit coupling rest on a further run, with no atom moved. All the others leave it out. In our tests on six compounds, our DFT code and VASP differed by 0.01 eV per atom on average in the coupling's effect on the formation energy.", "The hull is built from a list of measured and predicted phases of these elements, in the same method. Most of those were relaxed by a learned potential and then loosely by DFT, which in a few left the potential's cell as it was.", "In our tests the cohesive energies of 22 transition metals missed by 0.4 eV per atom on average, and a compound carries its elements' errors in proportion.", "The states at the Fermi level are averaged over about 0.1 eV.", "A label such as La1 counts that element's sites, in the structure's order.", "The formation energy is relative to double hcp La, fcc Au and tetragonal In.", "Our list of phases has no other structure of this formula, so none was compared."], "structure": {"cell": {"a": 11.684, "b": 4.838, "c": 9.288, "beta": 112.91}, "sites": [["La", "2a", 0, 0, 0], ["La", "4i", 0.3218, 0, 0.3556], ["Au", "4i", 0.3981, 0, 0.7281], ["In", "4i", 0.0214, 0, 0.3562], ["In", "4i", 0.258, 0, 0.9161]], "relaxed_in": "r²SCAN", "before_relaxation": {"source": "a calculated one from the Alexandria database", "space_group": "C2/m", "cell": {"a": 11.689, "b": 4.879, "c": 9.332, "beta": 113.91}, "sites": [["La", "2a", 0, 0, 0], ["La", "4i", 0.3213, 0, 0.3545], ["Au", "4i", 0.3996, 0, 0.7294], ["In", "4i", 0.0217, 0, 0.3569], ["In", "4i", 0.2599, 0, 0.9182]]}}, "values": {"formation_energy_eV_per_atom": -0.791, "energy_above_hull_meV_per_atom": 9, "cohesive_energy_eV_per_atom": 3.93, "band_gap_eV": 0.0, "states_at_fermi_level_per_eV_per_atom": 0.59, "unenhanced_sommerfeld_coefficient_mJ_per_K2_per_mol_of_atoms": 1.39, "density_g_per_cm3": 8.72, "volume_Å3_per_atom": 26.87, "magnetic_order": "none", "formation_energy_with_spin_orbit_eV_per_atom": -0.806, "band_gap_with_spin_orbit_eV": 0.0, "states_at_fermi_level_with_spin_orbit_per_eV_per_atom": 0.58, "dimensions_of_bonding": 3, "is_polar": false, "nearest_neighbours_Å": {"Au–In": 2.81, "La–Au": 3.22, "La–In": 3.22}, "neighbours": {"La1": "8 In (2 at 3.22, 2 at 3.39 and 4 at 3.57 Å), 4 Au at 3.36 Å and 2 La at 3.92 Å", "La2": "4 Au (1 at 3.22, 2 at 3.39 and 1 at 3.65 Å), 8 In at 3.36 to 3.85 Å and 2 La at 3.92 and 3.98 Å", "Au": "3 In (2 at 2.81 and 1 at 2.82 Å) and 6 La at 3.22 to 3.65 Å", "In1": "2 Au at 2.81 Å, 2 In at 2.90 and 3.26 Å and 6 La at 3.22 to 3.54 Å", "In2": "1 Au at 2.82 Å, 3 In (2 at 2.92 and 1 at 3.26 Å) and 6 La at 3.36 to 3.85 Å"}, "lowest_mixture_of_other_formulas": [{"formula": "LaAuIn", "space_group": "P-62m", "share_of_atoms": 0.667, "formation_energy_eV_per_atom": -0.866, "structure_is_from": "the Materials Project"}, {"formula": "LaIn2", "space_group": "Imma", "share_of_atoms": 0.333, "formation_energy_eV_per_atom": -0.67, "structure_is_from": "the Materials Project"}], "energy_above_that_mixture_meV_per_atom": 9}, "notes_on_the_results": {"notes": ["The relaxed crystal is itself among the listed phases, one from Alexandria.", "No lower state came from starting with parallel or opposed spins. The first, coarse run had moments, which died in the relaxation."]}, "run_times": {"relaxation_and_ground_state": ["The learned potential PET-MAD, first guess at the structure, which DFT may not use (9 atoms): 12 s on 4 vCPUs (AMD EPYC).", "Our DFT code, r²SCAN single point, 4 runs (9 atoms): from 14 s (144 k-points, light settings) to 37 s (50 k-points, spin-polarised) on 4 vCPUs (AMD EPYC), summing to 82 s.", "Our DFT code, r²SCAN single point, 9 runs: from 11 s (9 atoms, 144 k-points, spin-polarised, light settings) to 31 s (18 atoms, 72 k-points, spin-polarised, light settings) on 16 vCPUs, summing to 2.5 min.", "Our DFT code, r²SCAN relaxation, 2 runs (9 atoms, 192 k-points, spin-polarised, 5 steps): 34 to 39 s each on 16 vCPUs (AMD EPYC).", "Our DFT code, r²SCAN single point with band energies (9 atoms, 192 k-points, bands at 254 k-points): 17 s on 16 vCPUs (AMD EPYC).", "Our DFT code, r²SCAN single point with density of states (9 atoms, 100 k-points, 800-point k-mesh for the density of states): 16 s on 16 vCPUs (AMD EPYC).", "Our DFT code, r²SCAN+SOC single point with density of states (9 atoms, 100 k-points, 800-point k-mesh for the density of states): 44 s on 16 vCPUs (AMD EPYC).", "Together these used 87 vCPU-minutes."]}}